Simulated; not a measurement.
{"material": "Pt(001) on HfO₂(100) (polar orthorhombic hafnia structure)", "family": "metal films on oxides and halides", "design": {"metal": "Pt(001)", "substrate": "o-HfO2(100)"}, "interface": "Pt(001) on HfO₂(100) (polar orthorhombic hafnia structure)", "metal_structure": "fcc", "model": "A clean film on a clean face, at 0 K. It is strained to a common cell with at least six of its atoms to a layer, and never to a smaller one or a multiple of that, even where the two lattices match, so it usually meets the face at many different sites. The work of adhesion is the work to part them, or twice the metal's surface energy if that is less. The contact angle follows from it by the Young–Dupré equation.", "method": "r²SCAN+rVV10 with PAW at 450 eV, in the DFT code. The learned potential PET-MAD searched for the face's reconstruction and the film's placing, and DFT relaxed the lowest that it found, with the ceramic's lower half held and the film's outer layers rigid. There is no dipole correction. Each material's crystal and surface energy, and an insulator's band edges, were calculated once beforehand, and aren't among this design's timed runs.", "check_against_measurements": {"summary": "The work of adhesion was compared with published wetting, mostly read at second hand (Harding 1970, Ogino 1973, Li 1992, Gladkikh 2015, and others). Nearly all is of liquid drops, whose works were divided by 0.78, the median ratio of the liquids' measured tensions to the calculated surface energies. On 46 pairs, changes were 0.73 J/m² off, against 0.84 for predicting none, but changes of substrate alone were no better than predicting none, and Fe, Co and Ni on silica came out about 1 J/m² too low. So the least change is supported only for a change of metal. A single contact angle, fitted to all pairs, does better, at 0.60. Pairs that reacted in the laboratory were left out, though some are allowed here, such as Ti on MgO. The angle was not scored, and the height and the barrier are unchecked. Three pairs that were found later, on Y₂O₃ and BaTiO₃, were missed by 0.4 to 0.6 J/m², and leave those figures nearly as they are. Only 16 of the listed crystals were compared, so the rest are unchecked, as are films of Sb, Bi and compounds.", "properties": {"work of adhesion": {"bar": "missed, with an error in a change of 0.73 J/m² where at most 0.45 was allowed, and 73% of signs right where 80% were needed", "least_change_taken_as_resolved": "0.8 J/m²"}}, "failed": {"a work of adhesion's change between two substrates": "an error in a change of 0.68 J/m², against a bar of 0.45 and 0.60 for predicting no change"}}, "work_of_adhesion_J_per_m2": 1.43, "work_to_part_J_per_m2": 1.43, "work_to_part_before_sides_relax_J_per_m2": 2.12, "work_to_part_by_PET_MAD_J_per_m2": 0.83, "given_back_as_sides_relax_J_per_m2": {"film": 0.23, "ceramic": 0.45}, "contact_angle_degrees": 115, "metal_surface_energy_J_per_m2": 2.5, "ceramic_surface_energy_mean_of_both_faces_J_per_m2": 1.98, "first_layer_above_highest_ceramic_atom_angstrom": 1.71, "first_layer_to_nearest_ceramic_atom": {"Pt–O": {"least_angstrom": 2.01, "mean_angstrom": 2.4, "film_atoms": 13, "film_atoms_near_the_least": 8, "near_means_within_angstrom": 0.35}, "Pt–Hf": {"least_angstrom": 2.75, "mean_angstrom": 3.07, "film_atoms": 13, "film_atoms_near_the_least": 9, "near_means_within_angstrom": 0.35}}, "in_the_top_angstrom_of_a_cell_of_the_bare_face": "2 O and 1 Hf", "area_angstrom2": 101.3, "film_principal_strains": [0.0081, 0.0027], "angle_as_laid_between_film_shortest_in_plane_bond_and_face_shortest_repeat_degrees": 33.5, "k_mesh": [3, 3, 1], "electron_barrier_with_HSE06_edges_eV": 2.72, "ceramic_HSE06_gap_on_its_mesh_eV": 6.14, "barrier_range_over_the_middle_atoms_eV": 0.38, "barrier_definition": "The bulk's HSE06 conduction edge, lined up on the electrostatic potential at the slab's middle atoms, less the slab's r²SCAN+rVV10 Fermi level. The range is the span of those atoms' line-ups. That span is between single sites of a thin, relaxed slab, and isn't the mean's error. In 173 test designs the innermost atoms alone moved the mean by at most about 0.25 eV.", "bulk_HSE06_and_r2SCAN_edges_seconds_on_16_CPUs": 103, "crystals": ["HfO₂ is indexed in Pca21, with a = 5.230 Å, b = 5.018 Å, c = 5.045 Å, as DFT relaxed it. It started from the Materials Project's entry mp-685097, which PET-MAD relaxed first."], "structure_relaxed_by_PET_MAD": {"cell_angstrom": [[10.036, 0.0, 0.0], [0.0, 10.09, 0.0], [0.0, 0.0, 28.689]], "elements": ["O", "O", "O", "O", "O", "O", "O", "O", "Hf", "Hf", "Hf", "Hf", "Hf", "Hf", "Hf", "Hf", "O", "O", "O", "O", "O", "O", "O", "O", "O", "O", "O", "O", "O", "O", "O", "O", "Hf", "Hf", "Hf", "Hf", "Hf", "Hf", "Hf", "Hf", "O", "O", "O", "O", "O", "O", "O", "O", "O", "O", "O", "O", "O", "O", "O", "O", "Hf", "Hf", "Hf", "Hf", "Hf", "Hf", "Hf", "Hf", "O", "O", "O", "O", "O", "O", "O", "O", "O", "O", "O", "O", "O", "O", "O", "O", "Hf", "Hf", "Hf", "Hf", "Hf", "Hf", "Hf", "Hf", "O", "O", "O", "O", "O", "O", "O", "O", "Pt", "Pt", "Pt", "Pt", "Pt", "Pt", "Pt", "Pt", "Pt", "Pt", "Pt", "Pt", "Pt", "Pt", "Pt", "Pt", "Pt", "Pt", "Pt", "Pt", "Pt", "Pt", "Pt", "Pt", "Pt", "Pt", "Pt", "Pt", "Pt", "Pt", "Pt", "Pt", "Pt", "Pt", "Pt", "Pt", "Pt", "Pt", "Pt", "Pt", "Pt", "Pt", "Pt", "Pt", "Pt", "Pt", "Pt", "Pt", "Pt", "Pt", "Pt", "Pt"], "positions_angstrom": [[5.047, 1.264, 5.5], [5.047, 6.309, 5.5], [0.029, 1.264, 5.5], [0.029, 6.309, 5.5], [2.472, 3.974, 5.725], [2.472, 9.019, 5.725], [7.49, 3.974, 5.725], [7.49, 9.019, 5.725], [1.206, 2.541, 6.446], [1.206, 7.586, 6.446], [6.223, 2.541, 6.446], [6.223, 7.586, 6.446], [3.811, 5.145, 6.627], [3.811, 0.1, 6.627], [8.829, 5.145, 6.627], [8.829, 0.1, 6.627], [2.745, 1.667, 7.285], [2.745, 6.712, 7.285], [7.763, 1.667, 7.285], [7.763, 6.712, 7.285], [0.121, 3.818, 7.59], [0.121, 8.863, 7.59], [5.139, 3.818, 7.59], [5.139, 8.863, 7.59], [0.131, 1.307, 8.073], [0.131, 6.352, 8.073], [5.148, 1.307, 8.073], [5.148, 6.352, 8.073], [2.789, 4.288, 8.456], [2.789, 9.333, 8.456], [7.807, 4.288, 8.456], [7.807, 9.333, 8.456], [3.814, 2.564, 9.026], [3.814, 7.609, 9.026], [8.832, 2.564, 9.026], [8.832, 7.609, 9.026], [1.154, 5.08, 9.335], [1.154, 0.035, 9.335], [6.172, 5.08, 9.335], [6.172, 0.035, 9.335], [2.147, 1.83, 9.875], [2.147, 6.874, 9.875], [7.165, 1.83, 9.875], [7.165, 6.874, 9.875], [4.814, 3.781, 10.414], [4.814, 8.826, 10.414], [9.832, 3.781, 10.414], [9.832, 8.826, 10.414], [4.814, 1.258, 10.576], [4.814, 6.303, 10.576], [9.832, 1.258, 10.576], [9.832, 6.303, 10.576], [2.162, 4.304, 11.087], [2.156, 9.365, 11.111], [7.183, 4.318, 11.12], [7.181, 9.382, 11.148], [1.164, 2.543, 11.634], [1.118, 7.61, 11.636], [6.196, 2.533, 11.628], [6.16, 7.593, 11.624], [3.833, 5.048, 11.926], [3.818, 0.031, 11.955], [8.858, 5.058, 11.955], [8.844, 0.061, 11.98], [2.806, 1.76, 12.532], [2.715, 6.74, 12.553], [7.843, 1.808, 12.578], [7.77, 6.798, 12.583], [0.125, 3.772, 12.938], [0.041, 8.826, 12.953], [5.185, 3.789, 12.922], [5.129, 8.831, 12.946], [0.149, 1.235, 13.452], [0.09, 6.297, 13.338], [5.149, 1.225, 13.386], [5.128, 6.302, 13.295], [2.767, 4.179, 13.656], [2.692, 9.268, 13.714], [7.89, 4.304, 13.8], [7.811, 9.376, 13.864], [3.838, 2.585, 14.26], [3.782, 7.659, 14.207], [8.865, 2.579, 14.374], [8.762, 7.639, 14.308], [1.244, 5.095, 14.494], [1.15, -0.046, 14.743], [6.244, 5.1, 14.51], [6.188, 0.043, 14.713], [2.532, 1.44, 15.24], [2.658, 6.362, 15.229], [7.149, 1.824, 15.173], [7.188, 6.749, 15.241], [5.065, 3.772, 15.4], [4.933, 8.715, 15.479], [0.243, 3.66, 15.44], [0.364, 8.234, 15.357], [12.382, 5.76, 17.177], [6.363, 6.441, 17.169], [4.117, 8.121, 17.313], [10.136, 7.295, 17.184], [7.962, 8.926, 17.349], [5.723, 10.463, 17.417], [3.37, 11.873, 17.14], [11.853, 9.64, 17.45], [9.653, 11.064, 17.073], [7.466, 12.55, 17.127], [4.63, 4.267, 17.307], [11.047, 13.405, 17.315], [8.643, 4.936, 17.324], [2.855, 3.896, 19.234], [6.774, 4.544, 19.222], [4.558, 6.14, 19.196], [10.646, 5.472, 19.208], [8.346, 6.92, 19.237], [6.067, 8.467, 19.289], [3.736, 10.075, 19.31], [12.305, 7.7, 19.244], [9.908, 9.263, 19.283], [7.604, 10.832, 19.304], [5.163, 12.408, 19.19], [11.409, 11.643, 19.276], [9.056, 13.137, 19.24], [12.597, 5.797, 21.226], [6.421, 6.573, 21.226], [4.105, 8.126, 21.226], [10.281, 7.349, 21.226], [7.965, 8.902, 21.226], [5.649, 10.454, 21.226], [3.333, 12.006, 21.226], [11.825, 9.678, 21.226], [9.509, 11.23, 21.226], [7.193, 12.782, 21.226], [4.877, 4.245, 21.226], [11.053, 13.558, 21.226], [8.737, 5.021, 21.226], [2.947, 3.857, 23.188], [6.807, 4.633, 23.188], [4.491, 6.185, 23.188], [10.667, 5.409, 23.188], [8.351, 6.961, 23.188], [6.035, 8.514, 23.188], [3.719, 10.066, 23.188], [12.211, 7.737, 23.188], [9.895, 9.29, 23.188], [7.579, 10.842, 23.188], [5.263, 12.394, 23.188], [11.439, 11.618, 23.188], [9.123, 13.17, 23.188]]}, "structure_relaxed_by_DFT": {"cell_angstrom": [[10.036, 0.0, 0.0], [0.0, 10.09, 0.0], [0.0, 0.0, 28.689]], "elements": ["O", "O", "O", "O", "O", "O", "O", "O", "Hf", "Hf", "Hf", "Hf", "Hf", "Hf", "Hf", "Hf", "O", "O", "O", "O", "O", "O", "O", "O", "O", "O", "O", "O", "O", "O", "O", "O", "Hf", "Hf", "Hf", "Hf", "Hf", "Hf", "Hf", "Hf", "O", "O", "O", "O", "O", "O", "O", "O", "O", "O", "O", "O", "O", "O", "O", "O", "Hf", "Hf", "Hf", "Hf", "Hf", "Hf", "Hf", "Hf", "O", "O", "O", "O", "O", "O", "O", "O", "O", "O", "O", "O", "O", "O", "O", "O", "Hf", "Hf", "Hf", "Hf", "Hf", "Hf", "Hf", "Hf", "O", "O", "O", "O", "O", "O", "O", "O", "Pt", "Pt", "Pt", "Pt", "Pt", "Pt", "Pt", "Pt", "Pt", "Pt", "Pt", "Pt", "Pt", "Pt", "Pt", "Pt", "Pt", "Pt", "Pt", "Pt", "Pt", "Pt", "Pt", "Pt", "Pt", "Pt", "Pt", "Pt", "Pt", "Pt", "Pt", "Pt", "Pt", "Pt", "Pt", "Pt", "Pt", "Pt", "Pt", "Pt", "Pt", "Pt", "Pt", "Pt", "Pt", "Pt", "Pt", "Pt", "Pt", "Pt", "Pt", "Pt"], "positions_angstrom": [[5.047, 1.264, 5.5], [5.047, 6.309, 5.5], [0.029, 1.264, 5.5], [0.029, 6.309, 5.5], [2.472, 3.974, 5.725], [2.472, 9.019, 5.725], [7.49, 3.974, 5.725], [7.49, 9.019, 5.725], [1.206, 2.541, 6.446], [1.206, 7.586, 6.446], [6.223, 2.541, 6.446], [6.223, 7.586, 6.446], [3.811, 5.145, 6.627], [3.811, 0.1, 6.627], [8.829, 5.145, 6.627], [8.829, 0.1, 6.627], [2.745, 1.667, 7.285], [2.745, 6.712, 7.285], [7.763, 1.667, 7.285], [7.763, 6.712, 7.285], [0.121, 3.818, 7.59], [0.121, 8.863, 7.59], [5.139, 3.818, 7.59], [5.139, 8.863, 7.59], [0.131, 1.307, 8.073], [0.131, 6.352, 8.073], [5.148, 1.307, 8.073], [5.148, 6.352, 8.073], [2.789, 4.288, 8.456], [2.789, 9.333, 8.456], [7.807, 4.288, 8.456], [7.807, 9.333, 8.456], [3.814, 2.564, 9.026], [3.814, 7.609, 9.026], [8.832, 2.564, 9.026], [8.832, 7.609, 9.026], [1.154, 5.08, 9.335], [1.154, 0.035, 9.335], [6.172, 5.08, 9.335], [6.172, 0.035, 9.335], [2.147, 1.83, 9.875], [2.147, 6.874, 9.875], [7.165, 1.83, 9.875], [7.165, 6.874, 9.875], [4.814, 3.781, 10.414], [4.814, 8.826, 10.414], [9.832, 3.781, 10.414], [9.832, 8.826, 10.414], [4.814, 1.258, 10.576], [4.814, 6.303, 10.576], [9.832, 1.258, 10.576], [9.832, 6.303, 10.576], [2.155, 4.328, 11.077], [2.153, 9.377, 11.094], [7.175, 4.342, 11.112], [7.177, 9.394, 11.124], [1.164, 2.536, 11.656], [1.118, 7.61, 11.654], [6.188, 2.529, 11.642], [6.162, 7.589, 11.641], [3.823, 5.059, 11.937], [3.819, 0.035, 11.966], [8.854, 5.07, 11.966], [8.842, 0.065, 11.968], [2.852, 1.801, 12.486], [2.728, 6.769, 12.553], [7.872, 1.84, 12.533], [7.789, 6.835, 12.578], [0.162, 3.818, 12.92], [0.09, 8.878, 12.943], [5.21, 3.826, 12.904], [5.183, 8.864, 12.943], [0.202, 1.292, 13.344], [0.093, 6.341, 13.312], [5.176, 1.259, 13.332], [5.126, 6.331, 13.275], [2.786, 4.185, 13.654], [2.748, 9.293, 13.684], [7.928, 4.328, 13.791], [7.874, 9.418, 13.82], [3.872, 2.604, 14.263], [3.821, 7.69, 14.247], [8.902, 2.578, 14.358], [8.791, 7.679, 14.352], [1.255, 5.136, 14.455], [1.147, -0.024, 14.659], [6.267, 5.114, 14.464], [6.236, 0.066, 14.648], [2.495, 1.485, 15.143], [2.684, 6.357, 15.194], [7.132, 1.876, 15.06], [7.114, 6.819, 15.142], [5.102, 3.797, 15.365], [4.954, 8.807, 15.452], [0.178, 3.785, 15.418], [0.484, 8.218, 15.268], [12.388, 5.689, 17.126], [6.333, 6.451, 17.089], [4.041, 8.067, 17.23], [10.086, 7.215, 17.027], [7.973, 8.922, 17.199], [5.73, 10.474, 17.332], [3.377, 11.88, 17.057], [11.853, 9.647, 17.364], [9.652, 11.056, 16.85], [7.467, 12.553, 17.041], [4.667, 4.272, 17.268], [11.055, 13.356, 17.245], [8.584, 4.931, 17.259], [2.866, 3.855, 19.152], [6.758, 4.565, 19.136], [4.496, 6.161, 19.134], [10.599, 5.424, 19.119], [8.313, 6.937, 19.125], [6.039, 8.466, 19.152], [3.734, 10.069, 19.193], [12.201, 7.68, 19.14], [9.878, 9.254, 19.137], [7.627, 10.827, 19.183], [5.228, 12.399, 19.105], [11.402, 11.611, 19.179], [9.07, 13.113, 19.135], [12.577, 5.789, 21.08], [6.401, 6.565, 21.08], [4.085, 8.117, 21.08], [10.261, 7.341, 21.08], [7.945, 8.893, 21.08], [5.629, 10.446, 21.08], [3.313, 11.998, 21.08], [11.805, 9.67, 21.08], [9.489, 11.222, 21.08], [7.173, 12.774, 21.08], [4.857, 4.237, 21.08], [11.033, 13.55, 21.08], [8.717, 5.013, 21.08], [2.927, 3.848, 23.042], [6.787, 4.625, 23.042], [4.471, 6.177, 23.042], [10.647, 5.401, 23.042], [8.331, 6.953, 23.042], [6.015, 8.505, 23.042], [3.699, 10.058, 23.042], [12.191, 7.729, 23.042], [9.875, 9.281, 23.042], [7.559, 10.834, 23.042], [5.243, 12.386, 23.042], [11.419, 11.61, 23.042], [9.103, 13.162, 23.042]]}, "run_times": ["search of a film's placings with PET-MAD (148 atoms): 140 s on 16 vCPUs (AMD EPYC).", "r²SCAN+rVV10 relaxation of a slab, 5 runs (52 to 148 atoms): 91 to 737 s each on 16 vCPUs (AMD EPYC, Intel Xeon).", "r²SCAN+rVV10 levels of a slab (148 atoms): 253 s on 16 vCPUs (AMD EPYC)."]}